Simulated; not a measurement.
{"formula": "Ba2SrCa3", "space_group": "Cmmm", "property": "Bader charges", "method": {"name": "r²SCAN, with Bader's analysis of the density", "program": "our DFT code", "known_error": "In our tests on over 100 crystals, our DFT code's and VASP's mean charges of an element differed by 0.01 e in the median, and by about 0.3 e at most, in perchlorates, where our DFT code's match a calculation with all the electrons."}, "notes": ["Sites are numbered by element in the order of the structure's list, and are given only where an element's atoms differ by 0.05 e or more.", "A Bader charge is not an oxidation state: in a salt it's usually smaller, and in an alloy it also counts how the atoms share the space.", "Our own script averages the atoms' charges, and gives any maximum of the density on a bond between two like atoms of a non-metal or metalloid to those atoms.", "Electrons between the atoms, as in an electride, count as an atom's unless the density has a maximum there."], "values": {"mean_charges_e": {"Ba": 0.58, "Sr": 0.72, "Ca": -0.63}, "charges_of_unlike_sites_e": {"Ca1": -0.75, "Ca2": -0.57}, "mean_basin_volumes_Å3": {"Ba": 45.7, "Sr": 37.6, "Ca": 62.5}}, "structure": {"cell": {"a": 6.104, "b": 17.443, "c": 5.943}, "sites": [["Ba", "4i", 0, 0.3334, 0], ["Sr", "2a", 0, 0, 0], ["Ca", "2c", 0.5, 0, 0.5], ["Ca", "4j", 0, 0.1632, 0.5]], "relaxed_in": "r²SCAN", "starting_structure": "a calculated one from the Alexandria database"}, "ground_state": {"method": "r²SCAN", "program": "our DFT code", "energy_above_hull_meV_per_atom": 50, "magnetic_order": "none"}, "run_times": {"this_property": ["Our DFT code, r²SCAN single point with Bader charges (6 atoms, 270 k-points): 24 s on 4 vCPUs (AMD EPYC)."]}}